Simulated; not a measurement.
{"formula": "Lu2Fe2O7", "space_group": "Fd-3m", "property": "Bader charges", "method": {"name": "r²SCAN+U (U = 2.5 eV on Fe), with Bader's analysis of the density", "program": "our DFT code", "known_error": "In our tests on over 100 crystals, our DFT code's and VASP's mean charges of an element differed by 0.01 e in the median, and by about 0.3 e at most, in perchlorates, where our DFT code's match a calculation with all the electrons."}, "notes": ["Sites are numbered by element in the order of the structure's list, and are given only where an element's atoms differ by 0.05 e or more.", "A Bader charge is not an oxidation state: in a salt it's usually smaller, and in an alloy it also counts how the atoms share the space.", "Our own script averages the atoms' charges, and gives any maximum of the density on a bond between two like atoms of a non-metal or metalloid to those atoms.", "Electrons between the atoms, as in an electride, count as an atom's unless the density has a maximum there.", "The remaining notes are on the crystal's structure and ground state.", "r²SCAN+U can choose the wrong magnetic order, or give one to a crystal that really has none."], "caution": "The crystal's structure or ground state is in some doubt; see the notes after the results.", "structure": {"origin_choice": 2, "cell": {"a": 9.914}, "sites": [["Lu", "16c", 0, 0, 0], ["Fe", "16d", 0.5, 0.5, 0.5], ["O", "8a", 0.125, 0.125, 0.125], ["O", "48f", 0.4167, 0.125, 0.125]], "relaxed_in": "r²SCAN+U (U = 2.5 eV on Fe)", "starting_structure": "a guess, made by putting other elements into another crystal's structure, and relaxing or resizing it with learned potentials"}, "values": {"mean_charges_e": {"Lu": 2.24, "Fe": 2.0, "O": -1.21}, "charges_of_unlike_sites_e": {"O1": -1.43, "O2": -1.18}, "mean_basin_volumes_Å3": {"Lu": 11.5, "Fe": 7.0, "O": 12.1}}, "ground_state": {"method": "r²SCAN+U", "program": "our DFT code", "energy_above_hull_meV_per_atom": 30, "magnetic_order": "ferromagnetic"}, "notes_on_the_results": {"notes": ["The remaining notes are on the crystal's structure and ground state.", "The Fe ions lie on a symmetry axis and, by a rough count from the net moment, may have their d level partly filled, and no run started from a Jahn–Teller distortion that alternates from ion to ion. So r²SCAN+U could have missed a gap that needs such a distortion, or an order of the orbitals or charges.", "The crystal comes out as a metal with its U, which suits insulators: a U favours moments, and an order of charges or orbitals that would open a gap can be missed."]}, "run_times": {"this_property": ["Our DFT code, r²SCAN+U single point with Bader charges (22 atoms, 8×8×8 k-mesh, spin-polarised): 44 s on 16 vCPUs (Intel Xeon)."]}}